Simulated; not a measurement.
{"material": "A free film of cubic (Fm-3m) ZrO2 with (111) faces, 5 layers of cations thick, at its crystal's own lattice, with 2 × (O replaced by NH) on each face of the cell", "series": ["A free film of cubic (Fm-3m) ZrO2 with (111) faces, 5 layers of cations thick, at its crystal's own lattice, with both faces ended alike. What changes is the ending.", "A free film of ZrO2 with faces that come from the fluorite cube's {111}, 5 layers of cations thick, at its crystal's own lattice, with 2 × (O replaced by NH) on each face of the cell. What changes is the phase and its face.", "A free film of a compound in the phase cubic (Fm-3m) with (111) faces, 5 layers of cations thick, at its crystal's own lattice, with 2 × (O replaced by NH) on each face of the cell. What changes is the compound."], "method": "Plane-wave PAW DFT in VASP 6.6.1, with static nuclei and a 600 eV cutoff, on a neutral periodic film of Zr20O36N4H4 with 14 Å of vacuum and a dipole correction. It was cut from the crystal's r²SCAN+rVV10 structure (indexed on a cell of 5.080, 5.080 and 5.080 Å at 90.0°, 90.0° and 90.0°), with a face of 7.184 × 7.184 Å at 60.0°. Energies are on a 1×2 k-mesh that is shifted off Γ. Levels are on a 2×2 one with Γ, which can miss a band's edge, and so are HSE06's energies, as differences from r²SCAN+rVV10's. One-shot HSE06 is HSE06's energy and levels on r²SCAN+rVV10's orbitals, without self-consistency. There is no vibrational energy, substrate or electrode. The learned potential PET-MAD, with an electrostatic term of ours, relaxed 519 arrangements of a face on 1 cut of the crystal, with the inside held, and then 96 whole films. With its steps, r²SCAN+rVV10 relaxed 5 structures, and this is the lowest. The others ended +0.00, +0.13, +0.17 and +0.17 eV from it. One that only DFT keeps may have little or no barrier against leaving its phase. No larger cell was searched, and no other phase unless the film fell into it. Every atom was free, with no symmetry. The other functionals' values are single points on that structure and on its crystal's. By our own marks, a film keeps its phase if at most a twentieth of its middle layers' bonds break, as few are new, and as vectors they lie within 0.11 Å of the crystal's on average. A bond that moves by over 1.2 Å counts as broken.", "known_errors": ["We have no measured energy for this sort of ending.", "The crystals' ionisation energies in HSE06, one-shot or self-consistent, against 9 from photoemission on oxides and GaN: 7% off on average (our mark is 10%), and 3 are too large in size; the changes between them are 71% off (mark 50%), and 24 of 27 go the right way. This missed our marks.", "A search with twice the effort, from another seed, found a lower form, by over 0.02 J/m², in 3 of 34 films with an ending or moved ions that keep their phase. The largest gain was 0.09 J/m², or 8% of their mean surface energy.", "The records give the forms so found, but a film with no such start may have missed as much.", "With hydrogen on the faces, the levels depend on which of several nearly tied arrangements is lowest. In 33 of our first 94 watered films with several forms, those within 0.1 eV of each other differed by over 0.5 eV in the vacuum's step, and by up to 1.9 eV, or 30% of an ionisation energy.", "In PBEsol, Quantum ESPRESSO's energies for each area differ from VASP's by 1.1% on average, in 82 of our bare films.", "On average over the 319 of our bare ZrO2 films that had both, one-shot HSE06 differs from self-consistent HSE06 by 0.2% in the energy for each area, +0.05 eV (+0.6%) in the ionisation energy and +0.12 eV (+2.4%) in the gap."], "doubts": ["Some of these results are doubtful; see the notes after them."], "thickness_at_the_crystal's_density_nm": 1.47, "r²SCAN+rVV10_phase": "Of the 64 bonds that its middle has as cut, it has broken 0, and it has made 0 new. As vectors they lie 0.23 Å from the crystal's. The coordination there is 7.0. So it has left its phase, as it was cut. Of the compound's crystals that we calculated, each turned and strained to fit, the nearest to its middle is tetragonal (P4₂/nmc), with the atoms a root-mean-square 0.02 Å off, and the next is cubic P-43m (the rhombohedral R3m phase before any strain), at 0.15 Å.", "energies": {"about": "The film's energy over that of its crystal and the gases, for the area of its two faces, so it's their mean. The cell takes up 4 NH3 and gives off 4 H2O, as free molecules at 0 K.", "excess_energy_J_per_m2": {"r²SCAN+rVV10": 1.879, "r²SCAN": 1.647, "PBEsol": 1.604, "LDA": 1.889, "one-shot HSE06": 1.528, "spread_as_percent_of_the_main_value": 19}, "the_compound's_usual_phase": "monoclinic (P2₁/c)", "the_film's_energy_over_that_phase's_crystal_and_the_gases_meV_per_cation": {"r²SCAN+rVV10": 662.3, "r²SCAN": 627.2, "PBEsol": 590.8, "LDA": 621.9, "one-shot HSE06": 600.7}, "its_own_crystal's_part_of_that_meV_per_cation": {"r²SCAN+rVV10": 138.1, "r²SCAN": 167.6, "PBEsol": 143.3, "LDA": 94.9, "one-shot HSE06": 174.4}, "coverage": "4.47 × (O replaced by NH) per nm²", "energy_of_the_change_from_the_bare_film_eV": {"for": "each (O replaced by NH)", "r²SCAN+rVV10": 0.845, "r²SCAN": 0.851, "PBEsol": 0.814, "LDA": 0.874, "one-shot HSE06": 0.784, "methods_agree_on_the_sign": "yes"}}, "r²SCAN+rVV10_stress": {"about": "The film's stress beyond its crystal's, as the mean of its two faces. It's positive where a face would shrink, and x is along the cell's first axis.", "excess_stress_N_per_m": {"xx": 3.25, "yy": 4.07, "xy": -0.72}}, "levels_eV": {"the_top's_vacuum_over_the_bottom's": {"r²SCAN+rVV10": 0.0, "r²SCAN": 0.0, "PBEsol": 0.0, "LDA": 0.0}, "about_the_edges": "Against the vacuum beside each face. The film's own edges are its last filled and first empty levels, wherever in the film they lie.", "the_film's_own_edges": {"r²SCAN+rVV10": {"top": {"ionisation_energy": 5.53, "electron_affinity": 2.05}, "bottom": {"ionisation_energy": 5.53, "electron_affinity": 2.05}, "gap": 3.48}, "one-shot HSE06": {"top": {"ionisation_energy": 6.1, "electron_affinity": 1.57}, "bottom": {"ionisation_energy": 6.11, "electron_affinity": 1.57}, "gap": 4.54}}}, "r²SCAN+rVV10_structure": {"about": "Coordinations are Hoppe's effective ones, with their weighted bond lengths. An anion's charge is Bader's, with its hydrogens'. A face's anions are those down to 1.2 Å under its outer layer of cations.", "space_group_within_0.05_A": "P2_1/m", "its_cut_leaves_two_like_faces": true, "the_crystal": {"coordination": 8.0, "bond_A": 2.2, "bader_charge_e": 2.72, "anions": ["8 O on 4 cations at 2.20 Å, -1.36 e"]}, "layers_of_cations_from_the_top": {"coordination": [6.3, 7.1, 7.0, 7.1, 6.3], "bond_A": [2.192, 2.165, 2.165, 2.165, 2.192], "bader_charge_e": [2.63, 2.7, 2.69, 2.7, 2.63]}, "spacings_between_them_A": [2.943, 2.981, 2.982, 2.943], "their_changes_from_the_crystal's_percent": [0.3, 1.7, 1.7, 0.4], "each_face's_anions_and_any_foreign_ones_inside": {"top": ["2 NH on 3 cations at 2.33 Å, -1.24 e", "2 O on 3 cations at 2.19 Å, -1.35 e", "4 O on 4 cations at 2.21 Å, -1.35 e"], "bottom": ["2 NH on 3 cations at 2.33 Å, -1.24 e", "2 O on 3 cations at 2.19 Å, -1.35 e", "4 O on 4 cations at 2.21 Å, -1.35 e"]}, "cell_A": [[7.184, 0.0, 0.0], [3.592, 6.221, 0.0], [0.0, 0.0, 30.0]], "fractional_positions": {"H": "0.1397 0.6392 0.7667; 0.6396 0.1392 0.7667; 0.6938 0.6941 0.2333; 0.1938 0.1940 0.2333", "N": "0.1477 0.6473 0.7328; 0.6476 0.1473 0.7328; 0.6859 0.6860 0.2673; 0.1859 0.1859 0.2672", "O": "0.1667 0.1665 0.7209; 0.6666 0.6666 0.7208; 0.8088 0.3086 0.6753; 0.3087 0.8086 0.6753; 0.8389 0.8384 0.6687; 0.3387 0.3385 0.6686; 0.4804 0.9802 0.6288; 0.9803 0.4802 0.6288; 0.5079 0.5077 0.6201; 0.0077 0.0078 0.6201; 0.1477 0.6475 0.5787; 0.6476 0.1475 0.5787; 0.1775 0.1771 0.5702; 0.6773 0.6773 0.5702; 0.8168 0.3168 0.5296; 0.3168 0.8167 0.5295; 0.8478 0.8476 0.5203; 0.3477 0.3477 0.5203; 0.4858 0.9857 0.4797; 0.9858 0.4856 0.4797; 0.0167 0.0167 0.4705; 0.5168 0.5165 0.4705; 0.1561 0.6562 0.4299; 0.6563 0.1559 0.4299; 0.6860 0.6859 0.4213; 0.1860 0.1858 0.4213; 0.8257 0.3257 0.3799; 0.3259 0.8254 0.3799; 0.3533 0.3533 0.3712; 0.8534 0.8531 0.3712; 0.4947 0.9951 0.3314; 0.9950 0.4947 0.3314; 0.0249 0.0248 0.3248; 0.5248 0.5246 0.3247; 0.1669 0.6669 0.2792; 0.6670 0.1667 0.2792", "Zr": "0.4908 0.9909 0.6981; 0.9909 0.4909 0.6980; 0.4902 0.4901 0.6969; 0.9902 0.9901 0.6969; 0.8282 0.3281 0.5996; 0.3282 0.8281 0.5996; 0.8288 0.8287 0.5993; 0.3288 0.3287 0.5993; 0.1668 0.1667 0.5005; 0.6668 0.6667 0.5005; 0.1667 0.6666 0.4996; 0.6667 0.1666 0.4996; 0.5048 0.0046 0.4008; 0.0048 0.5046 0.4008; 0.0054 0.0052 0.4005; 0.5055 0.5052 0.4005; 0.3433 0.8432 0.3031; 0.8433 0.3432 0.3031; 0.3427 0.3424 0.3020; 0.8427 0.8424 0.3019"}}, "notes_on_the_results": {"doubts": ["This film has left the phase that it was cut from, so its values are those of what it became, and its energy for each area isn't that phase's surface energy. ", "The bare film keeps this phase only while its symmetry is held, and the ending's energy counts from that held film."]}, "run_times": ["a crystal's r²SCAN+rVV10 relaxation in VASP, with steps from PET-MAD, 2 runs (12 atoms): 330 to 446 s each on 8 vCPUs (Intel Xeon).", "a search of the faces with the learned potential PET-MAD, 5 runs (60 to 64 atoms): 376 to 538 s each on 16 vCPUs (AMD EPYC, Intel Xeon).", "a film's r²SCAN+rVV10 relaxation in VASP, with steps from PET-MAD, 9 runs (60 to 64 atoms): 541 to 2,723 s each on 16 vCPUs (AMD EPYC, Intel Xeon).", "relaxations with the learned potential PET-MAD, 3 runs (60 to 64 atoms): 61 to 90 s each on 8 vCPUs (AMD EPYC, Intel Xeon).", "a film's single points in VASP, in r²SCAN+rVV10, r²SCAN, PBEsol and the LDA, with Bader's charges by critic2, 2 runs (60 to 64 atoms): 847 to 1,149 s each on 16 vCPUs (AMD EPYC, Intel Xeon).", "a film's one-shot HSE06 single point in VASP, after one in r²SCAN+rVV10, 2 runs (60 to 64 atoms): 1,046 to 1,338 s each on 16 vCPUs (AMD EPYC).", "a crystal's single points in VASP, in r²SCAN+rVV10, r²SCAN, PBEsol and the LDA, with Bader's charges by critic2, 2 runs (12 atoms): 271 to 314 s each on 8 vCPUs (AMD EPYC).", "a crystal's one-shot HSE06 single point in VASP, after one in r²SCAN+rVV10, 3 runs (12 atoms): 185 to 311 s each on 8 vCPUs (AMD EPYC).", "a crystal's r²SCAN+rVV10 relaxation in VASP, with steps from PET-MAD, 10 runs (12 to 24 atoms): 274 to 1,537 s each on 16 vCPUs (AMD EPYC, Intel Xeon).", "a crystal's single points in VASP, in r²SCAN+rVV10, r²SCAN, PBEsol and the LDA, with Bader's charges by critic2 (12 atoms): 179 s on 16 vCPUs (AMD EPYC).", "a molecule's r²SCAN+rVV10 relaxation in VASP, and its single points in the other functionals, 2 runs (3 to 4 atoms): 344 to 457 s each on 16 vCPUs (AMD EPYC, Intel Xeon)."]}